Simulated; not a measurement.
{"formula": "Mg6PdO8", "space_group": "Fm-3m", "property": "Seebeck coefficient against doping and temperature", "of": {"carriers": "electrons"}, "method": {"name": "Boltzmann equation at a constant relaxation time, on HSE06's bands with spin–orbit coupling, as our own script fitted them to its levels and r²SCAN's", "program": "The DFT code and BoltzTraP2 26.3.1", "known_error": "In our only tests with gaps over 1 eV in r²SCAN, on three oxides and TiCoSb, whose gaps reach 2.2 eV, it fell short of all 14 measured coefficients, typically by a third."}, "notes": ["BoltzTraP2 interpolated the bands from 62 k-points that symmetry leaves distinct, and misses further points near the edges by about 1 meV.", "Each mass is that of one parabolic band with as many electrons and the same conductivity or Seebeck coefficient.", "While one sign of carrier conducts, the coefficient depends on how the relaxation time changes with energy, and not on its length. The second set of values has scattering in proportion to the density of states, which in doped crystals missed measurements by more, nearly always falling short, and sometimes had the wrong sign.", "The highest power factor is sought among the dopings of 10¹⁷ to 10²¹ per cm³ that give the coefficient the carriers' own sign, and leave the Fermi level within 0.5 eV of the gap.", "Doping only moves the Fermi level in the static crystal's bands, which is crude at 10²¹ per cm³. Phonon drag and polarons are left out, and whether the crystal can be so doped or so heated isn't calculated.", "The remaining notes are on the crystal's structure and ground state.", "In our tests on compounds of Rh, Ir, Pd, Pt or Au with oxygen or a halogen, the gap in r²SCAN was typically 30 to 50% narrower than HSE06's, which may itself be too wide."], "caution": "Some of these results are doubtful; see the notes after them.", "structure": {"cell": {"a": 8.429}, "sites": [["Mg", "24d", 0, 0.25, 0.25], ["Pd", "4a", 0, 0, 0], ["O", "8c", 0.25, 0.25, 0.25], ["O", "24e", 0.2377, 0, 0]], "relaxed_in": "r²SCAN", "starting_structure": "a guess, made by putting other elements into another crystal's structure, and relaxing or resizing it with learned potentials"}, "values": {"net_doping_per_cm3": [1e+18, 1e+19, 1e+20, 1e+21], "seebeck_coefficient_microvolt_per_K": {"300 K": [-561, -364, -178, -52], "600 K": [-652, -454, -260, -97], "900 K": [-704, -506, -310, -130]}, "seebeck_coefficient_with_scattering_by_density_of_states_microvolt_per_K": {"300 K": [-507, -311, -133, -20], "600 K": [-596, -398, -206, -48], "900 K": [-646, -448, -253, -78]}, "conductivity_over_relaxation_time_1e18_per_ohm_m_s": {"300 K": [0.033, 0.33, 3.3, 27], "600 K": [0.03, 0.3, 3.0, 25], "900 K": [0.027, 0.27, 2.7, 23]}, "fermi_level_above_the_conduction_band_bottom_eV": {"300 K": [-0.1, -0.04, 0.03, 0.19], "600 K": [-0.27, -0.15, -0.02, 0.17], "900 K": [-0.45, -0.27, -0.09, 0.15]}, "conductivity_mass_in_electron_masses": {"300 K": [0.85, 0.85, 0.87, 1.0], "600 K": [0.93, 0.93, 0.95, 1.1], "900 K": [1.0, 1.0, 1.1, 1.2]}, "seebeck_mass_in_electron_masses": {"300 K": [1.7, 1.7, 1.7, 1.7], "600 K": [1.7, 1.7, 1.7, 1.7], "900 K": [1.7, 1.7, 1.7, 1.7]}, "highest_power_factor_over_relaxation_time_1e10_W_per_m_K2_s": {"300 K": 11, "600 K": 27, "900 K": 41}, "doping_at_that_power_factor_per_cm3": {"300 K": 2e+20, "600 K": 4e+20, "900 K": 6e+20}, "seebeck_coefficient_at_that_power_factor_microvolt_per_K": {"300 K": -137, "600 K": -149, "900 K": -163}, "gap_of_these_bands_eV": 3.93}, "ground_state": {"method": "r²SCAN", "program": "dft", "energy_above_hull_meV_per_atom": 0, "magnetic_order": "none"}, "notes_on_the_results": {"notes": ["The bands are r²SCAN's, corrected by a fit to HSE06's own levels at 46 k-points. Near the edges the fit misses a point that is left out of it by about 16 meV, on average.", "The bands have a gap of 3.93 eV, against a gap of 2.51 eV in r²SCAN with spin–orbit coupling.", "Within 0.3 eV of their bottom, the conduction bands have minima at X (3 valleys). Near the valence band's top the fit misses one of HSE06's own levels by 61 meV. Valleys with a barrier of under 15 meV between them count as one."]}, "run_times": {"this_property": ["r²SCAN+SOC single point with band energies, 3 runs (15 atoms, 4×4×4 k-mesh): from 6 s (bands at 37 k-points) to 10 s (bands at 41 k-points) on 16 vCPUs (AMD EPYC), summing to 25 s.", "r²SCAN+SOC single point with band energies (15 atoms, 4×4×4 k-mesh, bands at 4 k-points): 11 s on 4 vCPUs (Intel Xeon).", "Gaussian-process model of a hybrid's correction to the bands, 4 runs: 1 to 2 s each on 4 vCPUs (AMD EPYC), summing to 5 s.", "HSE06+SOC single point with band energies, 3 runs (15 atoms, 3×3×3 k-mesh, light settings): from 46 s (bands at 12 k-points) to 89 s (bands at 18 k-points) on 16 vCPUs, summing to 3.1 min.", "BoltzTraP2, band interpolation and Boltzmann transport (15 atoms, 12 bands, 62 irreducible k-points): 7 s on 4 vCPUs (AMD EPYC).", "BoltzTraP2, band interpolation and search for valleys (15 atoms, 12 bands, 62 irreducible k-points): 3 s on 4 vCPUs (AMD EPYC).", "Together these used 58 vCPU-minutes."]}}